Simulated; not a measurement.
{"formula": "SrGd2O4", "space_group": "Pnma", "property": "band gap", "method": {"name": "HSE06, without phonons or spin–orbit coupling", "program": "dft"}, "notes": ["HSE06 with spin–orbit coupling isn't set up here for magnets.", "The remaining notes are on the crystal's structure and ground state.", "r²SCAN can choose the wrong magnetic order, or give one to a crystal that really has none."], "structure": {"cell": {"a": 10.131, "b": 3.47, "c": 12.054}, "sites": [["Sr", "4c", 0.2508, 0.25, 0.1487], ["Gd", "4c", 0.4176, 0.25, 0.3888], ["Gd", "4c", 0.4255, 0.25, 0.8875], ["O", "4c", 0.009, 0.25, 0.2841], ["O", "4c", 0.1302, 0.25, 0.5185], ["O", "4c", 0.2146, 0.25, 0.8195], ["O", "4c", 0.4273, 0.25, 0.5794]], "relaxed_in": "r²SCAN", "starting_structure": "a measured one from the Crystallography Open Database"}, "values": {"band_gap_eV": 5.07, "gap_type": "direct", "valence_top_at": "Γ", "conduction_bottom_at": "Γ", "least_direct_gap_eV": 5.07, "band_gap_with_spin_orbit_eV": null}, "ground_state": {"method": "r²SCAN", "program": "dft", "energy_above_hull_meV_per_atom": 0, "band_gap_eV": 3.97, "magnetic_order": "antiferromagnetic"}, "notes_on_the_results": {"on_the_method": {"known_error": "In our tests on crystals other than halides to which it gave 4 to 6 eV, HSE06 missed 14 measured band gaps by 0.4 eV on average, nearly always too narrow, and 28 edges of absorption by as much, either way."}}, "run_times": {"this_property": ["HSE06 single point with band energies (28 atoms, 12 k-points, bands at 1 k-point, spin-polarised): 7.3 min on 16 vCPUs (AMD EPYC)."]}}